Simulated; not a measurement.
{"formula": "Li3PS4", "space_group": "Pmn2_1", "property": "lattice thermal conductivity", "of": {"temperature_K": 600}, "method": {"name": "the phonons' Boltzmann equation with three-phonon, four-phonon and isotope scattering, and wave-like tunnelling between branches, on forces from r²SCAN", "program": "The DFT code, phono3py 4.13 and FourPhonon 1.3, with our own scripts for the force constants", "known_error": "In our test of r²SCAN near 300 K on 7 crystals with such strongly damped phonons, it was typically a factor of 1.4 from the measured value, and mostly too low."}, "notes": ["The crystal is taken as perfectly ordered, and any mixing of its elements on one kind of site, as in a solid solution, would usually lower the conductivity, and greatly if their masses differ widely.", "The conductivity is a mean over directions, for the perfect lattice as it is at 0 K, whether or not that survives to this temperature.", "The force constants were fitted to the forces in 86 randomly displaced supercells, with Born charges found by perturbation theory with r²SCAN.", "The strongest bonds set the cubic forces' share, which says little of a loosely held atom.", "The carriers' medians are weighted by the heat that each mode carries, and that of the free path needn't be the product of the other two. These medians follow whichever modes still carry the heat, so more scattering can raise them.", "Branches are counted from the lowest at each wavevector.", "The phonons' mesh has 441 wavevectors, and a listed mode's share of the heat is that of all its equivalent wavevectors together. The modes nearest Γ also stand for the longer waves that the mesh misses, so their shares, and those of the lowest frequencies, depend on the mesh. The four-phonon rates are sampled at random, so the lifetime and share of a mode that is scattered mostly that way can be far off.", "Tunnelling between branches is in the conductivity, and is left out of the shares of the heat and of the medians.", "An element's sites are numbered in the order in which the structure lists them.", "Wavevectors q are in the reciprocal axes of the conventional cell.", "The remaining notes are on the crystal's structure and ground state.", "The gap in r²SCAN is typically 20 to 30% too narrow, by our tests."], "caution": "Some of these results are doubtful; see the notes after them.", "values": {"conductivity_W_per_m_K": 2.1, "conductivity_by_axis_W_per_m_K": {"a": 2.1, "b": 1.8, "c": 2.5}, "isotopically_pure_conductivity_W_per_m_K": 2.1, "conductivity_in_100_nm_grains_W_per_m_K": 1.7, "conductivity_by_axis_within_one_100_nm_grain_W_per_m_K": {"a": 1.6, "b": 1.4, "c": 2.0}, "frequency_below_which_heat_is_carried_in_100_nm_grains_cm-1": {"50%": 55, "90%": 140}, "percent_of_heat_by_the_lowest_three_branches_in_100_nm_grains": 71, "lattice_thermal_diffusivity_mm2_per_s": 1.1, "isochoric_heat_capacity_MJ_per_m3_K": 2.0, "heat_carriers": {"median_free_path_nm": 22, "median_speed_km_per_s": 2.5, "median_lifetime_ps": 7.7, "percent_of_heat_capacity_that_carries_half_the_heat": 0.72}, "frequency_below_which_heat_is_carried_cm-1": {"50%": 47, "90%": 129}, "percent_of_heat_by_frequency_cm-1": {"0 to 20": 11, "20 to 40": 28, "40 to 60": 28, "60 to 80": 13, "80 to 100": 4, "100 to 120": 4, "120 to 140": 4, "140 to 160": 2, "160 to 180": 0, "180 to 200": 1, "over 200": 4}, "percent_of_heat_by_branch": {"1": 26, "2": 32, "3": 20, "4": 2, "5": 1, "6": 1, "7 to 48": 18}, "modes_that_carry_the_most_heat": [{"branch": 3, "at": "q = (0, 0, 1/9)", "equivalent_wavevectors": 2, "frequency_cm-1": 36, "speed_km_per_s": 5.8, "lifetime_ps": 19, "percent_of_heat": 3.4}, {"branch": 2, "at": "q = (1/7, 0, 0)", "equivalent_wavevectors": 2, "frequency_cm-1": 19, "speed_km_per_s": 3.0, "lifetime_ps": 62, "percent_of_heat": 3.3}, {"branch": 2, "at": "q = (0, 0, 1/9)", "equivalent_wavevectors": 2, "frequency_cm-1": 17, "speed_km_per_s": 2.8, "lifetime_ps": 57, "percent_of_heat": 2.3}, {"branch": 3, "at": "q = (0, 1/7, 1/9)", "equivalent_wavevectors": 4, "frequency_cm-1": 48, "speed_km_per_s": 4.8, "lifetime_ps": 9.3, "percent_of_heat": 2.3}, {"branch": 1, "at": "q = (0, 1/7, 0)", "equivalent_wavevectors": 2, "frequency_cm-1": 20, "speed_km_per_s": 2.7, "lifetime_ps": 43, "percent_of_heat": 2.2}, {"branch": 2, "at": "q = (1/7, 1/7, 1/9)", "equivalent_wavevectors": 8, "frequency_cm-1": 32, "speed_km_per_s": 2.9, "lifetime_ps": 14, "percent_of_heat": 2.2}, {"branch": 2, "at": "q = (1/7, 1/7, 0)", "equivalent_wavevectors": 4, "frequency_cm-1": 27, "speed_km_per_s": 2.7, "lifetime_ps": 27, "percent_of_heat": 2.2}, {"branch": 3, "at": "q = (0, 1/7, 0)", "equivalent_wavevectors": 2, "frequency_cm-1": 37, "speed_km_per_s": 4.9, "lifetime_ps": 13, "percent_of_heat": 2.1}], "heat_capacity_weighted_anharmonic_linewidth_percent_of_frequency": 5.3, "that_linewidth_without_four_phonon_scattering_percent": 2.6, "cubic_forces_at_classical_thermal_displacements_percent_of_harmonic": 28, "four_phonon_percent_of_heat_carrying_phonons_scattering": 24, "tunnelling_percent_of_conductivity": 14}, "structure": {"cell": {"a": 7.732, "b": 6.578, "c": 6.188}, "sites": [["Li", "2a", 0, 0.1467, 0], ["Li", "4b", 0.2435, 0.3162, 0.4904], ["P", "2a", 0, 0.8181, 0.4898], ["S", "2a", 0, 0.1117, 0.6001], ["S", "2a", 0, 0.8096, 0.1583], ["S", "4b", 0.2177, 0.6727, 0.5993]], "relaxed_in": "r²SCAN", "starting_structure": "a calculated one from the Materials Cloud three-dimensional crystals database, as copied in the data set Massive Atomic Diversity"}, "ground_state": {"method": "r²SCAN", "program": "dft", "energy_above_hull_meV_per_atom": 0, "magnetic_order": "none"}, "notes_on_the_results": {"notes": ["The conductivity would be 31% higher without four-phonon scattering, and unchanged in the relaxation-time approximation.", "Our own correction for the longest sound waves, which phono3py's mesh samples poorly, gives 13% of the conductivity.", "The grains' walls are taken to scatter every phonon. The conductivity in grains includes 0.31 W/(m K) of tunnelling, which was calculated again with the walls' scattering added to the modes' widths. The values by axis within one grain include tunnelling.", "Tunnelling isn't calculated again for the mean values without four-phonon scattering and with one isotope of each element, but is held at 0.31 W/(m K).", "By the fitted force constants, the lowest optical mode at Γ is 77 cm⁻¹, with 79% of its kinetic energy on S (64% on S3 and 13% on S1), 11% on Li and 10% on P; and the lowest mode of the waves that double the cell, at q = (0, 1/2, 0), is 49 cm⁻¹, moving the atoms mostly along a, with 71% of its kinetic energy on S (46% on S3 and 14% on S1), 19% on P and 10% on Li. A mode can be low because its atoms are heavy, so these shares needn't show which atom is held most loosely.", "At 600 K its phonons are strongly damped. Heat then also shifts their frequencies, which is left out, and can change the value by a third or more.", "A separate calculation of its harmonic spectrum, by frozen waves, found no imaginary mode at its own wavevectors."]}, "run_times": {"this_property": ["Drawing of randomly displaced supercells: 2 s on 4 vCPUs (AMD EPYC).", "r²SCAN single point, 90 runs: from 5 s (64 atoms, 4 k-points) to 17 s (80 atoms, 12 k-points) on 16 vCPUs (AMD EPYC), summing to 14 min.", "r²SCAN DFPT permittivity and Born charges with their ground state (16 atoms, 36 k-points, further k-points of its own for the field's response): 14 s on 16 vCPUs (AMD EPYC).", "phono3py and FourPhonon, phonon Boltzmann transport with three-phonon scattering and randomly sampled four-phonon processes, after a fit of force constants to given forces (16 atoms, 441 three-phonon q-points): 4.0 min on 16 vCPUs (AMD EPYC).", "Together these used 5.0 vCPU-hours."]}}